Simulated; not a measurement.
{"formula": "UN", "space_group": "Fm-3m", "property": "relaxed structure and ground state", "method": {"name": "BEEF-vdW", "program": "VASP 6.6.1", "in_general": "The crystal is relaxed with density functional theory in VASP, a plane-wave PAW code, using BEEF-vdW, a nonlocal van der Waals functional that was trained on molecules, solids and surfaces, with spin. DFT starts from a learned potential's guess (PET-MAD or PET-OMat) where that lies near the starting structure, and from the starting structure too where the guess goes far. A few collinear magnetic orders are tried wherever a moment survives, and the relaxation keeps the starting symmetry unless such an order lowers it. All this is at 0 K, for perfectly ordered crystals, without zero-point energy, spin–orbit coupling or a Hubbard U. VASP gives the energies, forces and stresses, and our own optimiser moves the atoms and the cell, with the stress corrected for the finite cutoff.", "caveats": ["The moments on uranium are the spins alone, without the orbital moment, which opposes the spin and is usually as large or larger. The real moments on uranium, and their order, may be quite different, and in many such metals they vanish.", "Spin–orbit coupling, which is left out, splits the 5f bands of uranium, and DFT can miss strong correlation in them, so the real states at the Fermi level may be quite different."]}, "notes": ["The moments on uranium are the spins alone, without the orbital moment, which opposes the spin and is usually as large or larger. The real moments on uranium, and their order, may be quite different, and in many such metals they vanish.", "Uranium has no stable isotope, so this crystal is radioactive."], "structure": {"cell": {"a": 4.908}, "sites": [["U", "4a", 0, 0, 0], ["N", "4b", 0.5, 0.5, 0.5]], "relaxed_in": "BEEF-vdW", "starting_structure": "a measured one from the Crystallography Open Database", "before_relaxation": {"space_group": "Fm-3m", "cell": {"a": 4.89}, "sites": [["U", "4a", 0, 0, 0], ["N", "4b", 0.5, 0.5, 0.5]]}}, "values": {"volume_Å3_per_atom": 14.78, "density_g_per_cm3": 14.16, "formation_energy_eV_per_atom": -1.323, "band_gap_eV": 0.0, "magnetic_order": "ferromagnetic", "net_spin_moment_μB_per_formula_unit": 1.75, "largest_atomic_spin_moment_μB": 1.45}, "measured": ["Measured at an unlisted temperature: a = 4.890 Å (Monatshefte für Chemie 110, 1109, 1979; COD 1537957). The relaxed volume is 1.1% larger."], "notes_on_the_results": {"notes": ["Relaxed UN: space group Fm-3m, 2 atoms in the primitive cell, 14.78 Å³ per atom, 14.16 g/cm³", "Neighbours: U has 6 N at 2.45 Å and 12 U at 3.47 Å [UN₆ octahedron]. N has 6 U at 2.45 Å.", "Formation energy: −1.323 eV per atom, from α-U (space group Cmcm) and N₂ molecules.", "Magnetism: ferromagnetic, with a net moment of 1.75 μB per formula unit (μ₀M = 0.690 T). The pairs that N bridges at over 140° are U–N–U at 4.91 Å (180°). The moments within atomic spheres, whose radii are about 0.4 of each atom's shortest bond and so grow with it, are U 1.45, N −0.12 μB.", "This is the lowest state found from 15 collinear starts. On the structure relaxed from parallel spins, rougher runs with fewer k-points give the states these energies in meV per U, by the share of U–U pairs that are opposed: parallel, 0; 1/3 at 3.47 Å and 1/3 at 4.90 Å, +16.2; 1/4 at 3.47 Å and half at 4.90 Å, +19.8; half at 3.47 Å and all at 4.90 Å, +44. With each relaxed and with the full k-points, the best other state lies 11.8 meV per U higher. The best other state turns over less often than the simplest orders do, as with two layers up and two down, or unevenly, as with one spin in four. The lowest of those simplest orders lies at +36 meV per U with the full k-points. The list leaves out further states, from +62 up.", "Band gap (BEEF-vdW): none, so it is a metal. The density of states at the Fermi level, averaged over about 0.1 eV, is 1.61 per eV per atom. Its spin polarisation is 63%, in favour of the majority spin. Spin–orbit coupling, which is left out, splits the 5f bands of uranium, and DFT can miss strong correlation in them, so the real states at the Fermi level may be quite different."]}, "run_times": {"this_calculation": ["VASP, BEEF-vdW single point, 20 runs: from 18 s (2 atoms, 11×11×11 k-mesh, light settings) to 4.8 min (8 atoms, 1,024 k-points, spin-polarised) on 16 vCPUs, summing to 21 min.", "The learned potential PET-OMat, finite-difference Hessian to precondition DFT's relaxation, 5 runs: from 8 s (2 atoms) to 12 s (8 atoms) on 4 vCPUs (AMD EPYC), summing to 49 s.", "VASP, BEEF-vdW relaxation, 6 runs (spin-polarised, 3 steps): from 74 s (2 atoms, 12×12×12 k-mesh) to 9.1 min (4 atoms, 2,048 k-points) on 16 vCPUs, summing to 22 min.", "VASP, BEEF-vdW single point with band energies (2 atoms, 16×16×16 k-mesh, bands at 132 k-points, spin-polarised): 45 s on 16 vCPUs (AMD EPYC).", "Together these used 12 vCPU-hours."]}}